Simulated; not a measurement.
{"formula": "Pb5Ge3O11", "space_group": "P3", "property": "the elastic constants, and the bulk, shear and Young's moduli", "method": {"name": "small strains, starting from the crystal as relaxed in revPBE", "program": "our DFT code", "run_in": "revPBE", "as_run": ["Our DFT code strained the relaxed crystal, in revPBE."], "in_general": "The cell is strained slightly along each independent direction, its atoms are relaxed, and the elastic constants are read from the stresses, in the ground state's own method and magnetic order. The moduli are Hill's means for a dense polycrystal at 0 K. They say how a perfect crystal gives at first, and nothing of when it yields or breaks. Our DFT code, VASP or ABINIT gives the forces and stresses, and our own scripts fit the constants to them. Outside our DFT code they also relax the atoms, and they correct VASP's stress for its cutoff."}, "notes": ["Our DFT code strained the relaxed crystal, in revPBE."], "structure": {"cell": {"a": 10.62, "c": 11.152}, "sites": [["Pb", "1a", 0, 0, 0], ["Pb", "1a", 0, 0, 0.3206], ["Pb", "1a", 0, 0, 0.6335], ["Pb", "1b", "1/3", "2/3", 0.3353], ["Pb", "1b", "1/3", "2/3", 0.676], ["Pb", "1b", "1/3", "2/3", 0.9912], ["Pb", "3d", 0.3906, 0.0496, 0.5122], ["Pb", "3d", 0.3983, 0.0682, 0.1352], ["Pb", "3d", 0.399, 0.3313, 0.8577], ["Ge", "3d", 0.0539, 0.7148, 0.1687], ["Ge", "3d", 0.0522, 0.3253, 0.8297], ["Ge", "3d", 0.0619, 0.7071, 0.4669], ["O", "3d", 0.0252, 0.6248, 0.3153], ["O", "3d", 0.0853, 0.8431, 0.8711], ["O", "3d", 0.1565, 0.52, 0.831], ["O", "3d", 0.1779, 0.4238, 0.1476], ["O", "3d", 0.1662, 0.1679, 0.4803], ["O", "3d", 0.1913, 0.1468, 0.1606], ["O", "3d", 0.2035, 0.4622, 0.4761], ["O", "3d", 0.2845, 0.0331, 0.6901], ["O", "3d", 0.3611, 0.0952, 0.9361], ["O", "3d", 0.4317, 0.4126, 0.0629], ["O", "3d", 0.437, 0.4206, 0.5713]], "relaxed_in": "revPBE", "starting_structure": "a measured one from the Crystallography Open Database"}, "values": {"bulk_modulus_in_GPa": 24, "shear_modulus_in_GPa": 16, "Young's_modulus_in_GPa": 40}, "notes_on_the_results": {"notes": ["Elastic constants in GPa (atoms relaxed under strains of about 1%, x along a and y in the plane of a and b): C₁₁ = 51.6, C₁₂ = 18.5, C₁₃ = 7.4, C₃₃ = 48.2, C₄₄ = 14.1, C₁₄ = 0.3, C₁₅ = −1.5.", "A polycrystal, by Hill's mean: bulk modulus 24.1 GPa, shear modulus 16.5 GPa, Young's modulus 40.2 GPa, Poisson's ratio 0.22."]}, "run_times": {"this_calculation": ["Our DFT code, revPBE relaxation in a fixed cell for the elastic constants, 5 runs (57 atoms, 18 k-points): from 81 s (6 steps) to 3.9 min (7 steps) on 16 vCPUs, summing to 11 min."]}}